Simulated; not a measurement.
{"formula": "Sr5CaAg6", "space_group": "Immm", "property": "Bader charges", "method": {"name": "r²SCAN, with Bader's analysis of the density", "program": "our DFT code", "known_error": "In our tests on over 100 crystals, our DFT code's and VASP's mean charges of an element differed by 0.01 e in the median, and by about 0.3 e at most, in perchlorates, where our DFT code's match a calculation with all the electrons."}, "notes": ["A Bader charge is not an oxidation state: in a salt it's usually smaller, and in an alloy it also counts how the atoms share the space.", "Our own script averages the atoms' charges, and gives any maximum of the density on a bond between two like atoms of a non-metal or metalloid to those atoms.", "Electrons between the atoms, as in an electride, count as an atom's unless the density has a maximum there."], "values": {"mean_charges_e": {"Sr": 1.28, "Ca": 1.34, "Ag": -1.29}, "mean_basin_volumes_Å3": {"Sr": 21.3, "Ca": 15.9, "Ag": 37.3}}, "structure": {"cell": {"a": 5.479, "b": 7.696, "c": 16.41}, "sites": [["Sr", "2a", 0, 0, 0], ["Sr", "4i", 0, 0, 0.3311], ["Sr", "4j", 0.5, 0, 0.1645], ["Ca", "2d", 0.5, 0, 0.5], ["Ag", "4h", 0, 0.2302, 0.5], ["Ag", "8l", 0, 0.2606, 0.1617]], "relaxed_in": "r²SCAN", "starting_structure": "a calculated one from the Alexandria database"}, "ground_state": {"method": "r²SCAN", "program": "our DFT code", "energy_above_hull_meV_per_atom": 62, "magnetic_order": "none"}, "run_times": {"this_property": ["Our DFT code, r²SCAN single point with Bader charges (12 atoms, 243 k-points): 33 s on 4 vCPUs (AMD EPYC)."]}}